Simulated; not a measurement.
{"formula": "AgScSe2", "space_group": "Cm", "property": "effective masses", "method": {"name": "r²SCAN without spin–orbit coupling or phonons, as the bare bands' conductivity masses, averaged over each edge's carriers at 300 K", "program": "The DFT code and BoltzTraP2 26.3.1"}, "notes": ["A carrier's mass is the harmonic mean over directions.", "The distance to the next band is the least at one k-point, among the states within 0.1 eV of the edge.", "Coordinates of k are in the reciprocal axes of the conventional cell.", "The remaining notes are on the crystal's structure and ground state.", "r²SCAN puts Cu's and Ag's filled d levels too high, so such a compound's gap is typically 0.6 to 1.1 eV too narrow, and can close."], "caution": "Some of these results are doubtful; see the notes after them.", "structure": {"cell": {"a": 12.989, "b": 5.323, "c": 5.575, "beta": 114.27}, "sites": [["Ag", "2a", 0, 0, 0], ["Ag", "2a", 0.2258, 0, 0.9251], ["Sc", "2a", 0.4555, 0, 0.5814], ["Sc", "2a", 0.703, 0, 0.2912], ["Se", "2a", 0.227, 0, 0.4041], ["Se", "2a", 0.4737, 0, 0.0843], ["Se", "2a", 0.6827, 0, 0.7936], ["Se", "2a", 0.93, 0, 0.4801]], "relaxed_in": "r²SCAN", "starting_structure": "a calculated one from the Alexandria database"}, "values": {"electron_mass_mₑ": 1.4, "electron_masses_by_direction_mₑ": {"along b": 1.3, "at 9° from the normal to the ab plane": 1.3, "at 9° from a": 1.9}, "electron_density_of_states_mass_mₑ": 1.6, "effective_density_of_conduction_states_at_300_K_per_cm3": 5.3e+19, "conduction_bottom_at": "zone-boundary point k = (1, 0, 0)", "distance_to_the_next_conduction_band_eV": 0.0, "hole_mass_mₑ": 0.5, "hole_masses_by_direction_mₑ": {"along c": 0.31, "along b": 0.46, "normal to the bc plane": 1.9}, "hole_density_of_states_mass_mₑ": 1.0, "effective_density_of_valence_states_at_300_K_per_cm3": 2.6e+19, "valence_top_at": "zone-boundary point k = (0.5, 0.5, −0.5)", "distance_to_the_next_valence_band_eV": 0.15}, "ground_state": {"method": "r²SCAN", "program": "dft", "energy_above_hull_meV_per_atom": 52, "magnetic_order": "none"}, "notes_on_the_results": {"notes": ["The gap of these bands, 0.72 eV, is well under HSE06's with spin–orbit coupling, 1.31, so their edges may be other states than the real ones, or have other shapes.", "The remaining notes are on the crystal's structure and ground state.", "Another structure of this formula, one from the Materials Project in space group P-3m1, lies 52 meV per atom below the crystal."], "on_the_method": {"known_error": "These bands' gap is far from HSE06's, which our tests don't cover, and a light band's mass can then be off by a factor of two or more."}}, "run_times": {"this_property": ["r²SCAN single point with band energies (8 atoms, 128 k-points, bands at 94 k-points): 38 s on 4 vCPUs (Intel Xeon).", "r²SCAN single point with band energies, 4 runs (8 atoms, 128 k-points): from 24 s (bands at 259 k-points) to 29 s (bands at 292 k-points) on 16 vCPUs (Intel Xeon), summing to 1.8 min.", "BoltzTraP2, band interpolation and Boltzmann transport (8 atoms, 5 bands, 605 irreducible k-points): 7 s on 4 vCPUs (AMD EPYC).", "Together these used 31 vCPU-minutes."]}}